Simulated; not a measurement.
{"formula": "ScFeGa2", "space_group": "Cmcm", "property": "magnetic ground state among collinear orders", "method": {"name": "r²SCAN", "program": "dft", "known_error": "On metals of V to Ni other than oxides and halides in our tests, it told rightly whether a magnet has a net moment or is an antiferromagnet in 82 of 96, made strong magnets' net moments 14% too large on average, and gave moments to 13 of 22 that have no magnetic order. Its competing phases and elements may have used any of our builds. Put on one zero, their energies agreed within 0.13 meV per atom in nine of ten, but about one magnetic run in fifty ended in another state."}, "notes": ["The moments are spins alone, and a site's is that within a sphere whose radius is about 0.4 of its atom's shortest bond.", "Moments that are too large can reverse the polarisation's sign, as they do in iron.", "r²SCAN puts the magnetic metals Cr, Fe and Co too low in energy beside many of their compounds, so one that has been made can seem unstable, most of all where that element is among its competing phases.", "In our tests r²SCAN made most magnetic metals' net moments too large, a few by over half. A weak moment can be several times too large, and even a large one may not be real."], "caution": "Some of these results are doubtful; see the notes after them.", "values": {"magnetic_order": "ferromagnetic", "kind_of_order_is_decided_in_this_method": true, "net_moment_μB_per_formula_unit": 2.19, "magnetisation_T": 0.4, "site_moments_μB": {"Sc": -0.12, "Fe": 2.44}, "spin_polarisation_at_fermi_level_percent": -13, "list_of_orders": [{"order": "parallel spins", "energy_meV_per_magnetic_atom": 0}, {"order": "spins opposed in 1/4 of the Fe–Fe pairs at 3.83 Å, half at 4.21 Å and 1/4 at 5.09 Å", "energy_meV_per_magnetic_atom": 24}, {"order": "spins opposed in none of the Fe–Fe pairs at 3.83 Å, none at 4.21 Å and all at 5.09 Å", "energy_meV_per_magnetic_atom": 39}, {"order": "spins opposed in half of the Fe–Fe pairs at 3.83 Å, all at 4.21 Å and none at 5.09 Å", "energy_meV_per_magnetic_atom": 49}, {"order": "spins opposed in all of the Fe–Fe pairs at 3.83 Å, none at 4.21 Å and all at 5.09 Å", "energy_meV_per_magnetic_atom": 114}]}, "structure": {"cell": {"a": 4.208, "b": 9.85, "c": 6.166}, "sites": [["Sc", "4c", 0, 0.0798, 0.25], ["Fe", "4c", 0, 0.7946, 0.25], ["Ga", "8f", 0, 0.3698, 0.0491]], "relaxed_in": "r²SCAN", "starting_structure": "a calculated one from the Alexandria database"}, "ground_state": {"method": "r²SCAN", "program": "dft", "energy_above_hull_meV_per_atom": 81}, "notes_on_the_results": {"notes": ["By their coarse meshes of k-points, the list's energies can be several meV off.", "The polarisation is averaged over about 0.1 eV, and is negative since it favours the minority spin.", "This is the lowest state found from 12 collinear starts. The list's distances and energies, per Fe, are from rougher runs with fewer k-points, on the structure relaxed from parallel spins. With the two compared states relaxed and with the full k-points, the best other state of short period (spins opposed in half of the pairs at 3.83 Å, all at 4.21 Å and none at 5.09 Å) lies 36 meV per Fe higher. An order that turns over less often, as with two layers up and two down, or unevenly, as with one spin in four, lies closer to parallel spins, at +21 meV per Fe with the full k-points, but isn't counted as the best other state. The list leaves out further states, from +56 up."]}}